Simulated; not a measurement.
{"formula": "Ba3Sr4O7", "space_group": "Immm", "property": "orbital make-up of the electronic states", "method": {"name": "r²SCAN, with Löwdin's projections of the states", "program": "our DFT code", "known_error": "In our tests on 61 crystals, our DFT code and VASP agreed within 0.05 eV on a centre and 1 point on a share nine times in ten, but another choice of orbitals often changes a share by 10 to 60% of itself, and typically moves a centre by 0.1 eV, or by 0.3 for an early metal's d and 0.7 for a metal's p."}, "notes": ["Our DFT code projects the states on free atoms' orbitals, made orthogonal by Löwdin's method, and our own script averages over energy, so counts and shares are approximate.", "A shell's centre is the mean energy of the middle 80% of its filled states, over all its element's atoms, and its marks are the means around their 10% and 90% points. Its count includes its share of the bonds, so a formally empty shell has one too.", "What a shell has below the lowest energy that is counted, as in the 2s bands of N, O and F, is left out, so its count can be short.", "Energies are from the valence-band top, and states are counted down to −12 eV, or −17 for Ba 5p. A shell may have gaps between its marks, so its centre is a mean and needn't be a level. Weight in a distant band can pull a mark far out, and the centre too.", "The shares of the highest filled and the lowest empty state are means over any states that are degenerate with them. Those within 0.3 eV can differ, since a flatter band nearby can outweigh that state.", "The rest of the states lies in shells that aren't named, such as most elements' outer s, or in no orbital, as between the atoms. Most metals' empty p shells aren't projected on, so their neighbours' counts and shares take in part of that weight.", "The empty d shells of Ba and Sr are projected on for the shares, and not for the counts.", "The d shells of Ba and Sr are wide enough to take in part of the neighbours' states, so their weight in the filled states can be too high.", "These states are calculated without spin–orbit coupling, which would split Ba 5p.", "The remaining notes are on the crystal's structure and ground state.", "The gap in r²SCAN is typically 20 to 30% too narrow, by our tests."], "structure": {"cell": {"a": 3.763, "b": 5.337, "c": 26.465}, "sites": [["Ba", "2a", 0, 0, 0], ["Ba", "4i", 0, 0, 0.1451], ["Sr", "4i", 0, 0, 0.2852], ["Sr", "4i", 0, 0, 0.4282], ["O", "2d", 0.5, 0, 0.5], ["O", "4j", 0.5, 0, 0.0735], ["O", "4j", 0.5, 0, 0.2221], ["O", "4j", 0.5, 0, 0.3596]], "relaxed_in": "r²SCAN", "starting_structure": "a calculated one from the Materials Project"}, "values": {"filled_shells": {"Ba 5p": {"electrons_per_atom": 5.9, "centre_eV": -10.71, "lower_mark_eV": -11.2, "upper_mark_eV": -9.8}, "O 2p": {"electrons_per_atom": 5.4, "centre_eV": -1.07, "lower_mark_eV": -1.7, "upper_mark_eV": -0.4}}, "shares_within_0.3_eV_of_the_valence_band_top_percent": {"O 2p": 86, "Sr 4d": 3, "Ba 5d": 2, "the rest": 9}, "shares_within_0.3_eV_of_the_conduction_band_bottom_percent": {"Ba 5d": 53, "Sr 4d": 44, "O 2p": 1, "the rest": 1}, "shares_of_the_highest_filled_state_percent": {"O 2p": 91, "Sr 4d": 1, "the rest": 8}, "shares_of_the_lowest_empty_state_percent": {"Ba 5d": 58, "Sr 4d": 40, "the rest": 2}}, "ground_state": {"method": "r²SCAN", "program": "our DFT code", "energy_above_hull_meV_per_atom": 36, "magnetic_order": "none"}, "notes_on_the_results": {"notes": ["The highest energy at which Ba 5p holds most of the states is −10.18 eV, and the next band begins 7.75 eV above that."]}, "run_times": {"this_property": ["Our DFT code, r²SCAN single point with density of states, 2 runs (14 atoms, 7×7×7 k-mesh, 15×15×15 k-mesh for the density of states): 60 to 64 s each on 16 vCPUs (AMD EPYC).", "Of these, the runs added for the analysis of the shells (methods run: r²SCAN) used 17 vCPU-minutes.", "Of these, the runs added for the analysis of the band edges (methods run: r²SCAN) used 16 vCPU-minutes.", "A calculation may also rest on runs that weren't added for it."]}}